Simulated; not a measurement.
{"formula": "Zr3Rh2Ir", "space_group": "Cmmm", "property": "Bader charges", "method": {"name": "r²SCAN, with Bader's analysis of the density", "program": "our DFT code", "known_error": "In our tests on over 100 crystals, our DFT code's and VASP's mean charges of an element differed by 0.01 e in the median, and by about 0.3 e at most, in perchlorates, where our DFT code's match a calculation with all the electrons."}, "notes": ["A Bader charge is not an oxidation state: in a salt it's usually smaller, and in an alloy it also counts how the atoms share the space.", "Our own script averages the atoms' charges, and gives any maximum of the density on a bond between two like atoms of a non-metal or metalloid to those atoms.", "Electrons between the atoms, as in an electride, count as an atom's unless the density has a maximum there.", "The values leave out spin–orbit coupling."], "structure": {"cell": {"a": 4.613, "b": 13.868, "c": 3.325}, "sites": [["Zr", "2a", 0, 0, 0], ["Zr", "4i", 0, 0.3344, 0], ["Rh", "4j", 0, 0.1696, 0.5], ["Ir", "2c", 0.5, 0, 0.5]], "relaxed_in": "r²SCAN", "starting_structure": "a calculated one from the Alexandria database"}, "values": {"mean_charges_e": {"Zr": 1.63, "Rh": -1.48, "Ir": -1.92}, "mean_basin_volumes_Å3": {"Zr": 13.2, "Rh": 21.4, "Ir": 23.9}}, "ground_state": {"method": "r²SCAN", "program": "our DFT code", "energy_above_hull_meV_per_atom": 95, "magnetic_order": "none"}, "run_times": {"this_property": ["Our DFT code, r²SCAN single point with Bader charges (6 atoms, 864 k-points): 23 s on 4 vCPUs (AMD EPYC)."]}}